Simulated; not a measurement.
{"formula": "Na2S", "space_group": "Fm-3m", "property": "relaxed structure and ground state", "method": {"name": "MS2", "program": "VASP 6.6.1", "in_general": "The crystal is relaxed with density functional theory in VASP, a plane-wave PAW code, using MS2, a meta-GGA functional, with spin. DFT starts from a learned potential's guess (PET-MAD or PET-OMat) where that lies near the starting structure, and from the starting structure too where the guess goes far. A few collinear magnetic orders are tried wherever a moment survives, and the relaxation keeps the starting symmetry unless such an order lowers it. All this is at 0 K, for perfectly ordered crystals, without zero-point energy, spin–orbit coupling, a Hubbard U or long-range dispersion forces. VASP gives the energies, forces and stresses, and our own optimiser moves the atoms and the cell, with the stress corrected for the finite cutoff. In our tests, runs on one structure settled in states up to 0.17 eV per atom apart, and volumes were up to 8% too small."}, "structure": {"cell": {"a": 6.481}, "sites": [["Na", "8c", 0.25, 0.25, 0.25], ["S", "4a", 0, 0, 0]], "relaxed_in": "MS2", "starting_structure": "a measured one from the Crystallography Open Database", "before_relaxation": {"space_group": "Fm-3m", "cell": {"a": 6.547}, "sites": [["Na", "8c", 0.25, 0.25, 0.25], ["S", "4a", 0, 0, 0]]}}, "values": {"volume_Å3_per_atom": 22.69, "density_g_per_cm3": 1.9, "formation_energy_eV_per_atom": -1.187, "band_gap_eV": 3.09, "least_direct_gap_eV": 3.09, "magnetic_order": "none"}, "measured": ["Measured at an unlisted temperature: a = 6.547 Å (Bonneau et al., Inorganic Chemistry 31, 2127, 1992; COD 4344366). The relaxed volume is 3.0% smaller."], "notes_on_the_results": {"notes": ["Relaxed Na₂S: space group Fm-3m, 3 atoms in the primitive cell, 22.69 Å³ per atom, 1.90 g/cm³", "Neighbours: Na has 4 S at 2.81 Å [NaS₄ tetrahedron]. S has 8 Na at 2.81 Å [SNa₈ cube]. The shortest Na–Na distance is 3.24 Å.", "Formation energy: −1.187 eV per atom, from bcc Na (space group Im-3m) and orthorhombic S₈ (space group Fddd).", "Magnetism: no moments survive from a start with parallel spins.", "Band gap (MS2): 3.09 eV, direct, at Γ."]}, "run_times": {"this_calculation": ["VASP, MS2 single point, 2 runs (3 atoms): 30 s (4×4×4 k-mesh, spin-polarised, light settings) and 47 s (7×7×7 k-mesh) on 4 vCPUs (AMD EPYC).", "The learned potential PET-OMat, finite-difference Hessian to precondition DFT's relaxation (3 atoms): 13 s on 4 vCPUs (AMD EPYC).", "VASP, MS2 relaxation (3 atoms, 4×4×4 k-mesh, 3 steps): 1.8 min on 4 vCPUs (AMD EPYC).", "VASP, MS2 single point with band energies (3 atoms, 5×5×5 k-mesh, bands at 56 k-points): 91 s on 4 vCPUs (AMD EPYC).", "Together these used 19 vCPU-minutes."]}}